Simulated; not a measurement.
{"formula": "PbUF6", "space_group": "Cmme", "property": "electric field gradients and quadrupole couplings", "method": {"name": "r²SCAN+U (U = 1 eV on uranium)", "program": "dft", "known_error": "In our tests on 74 crystals, none a known magnet or with a U, 83 quadrupole couplings lay typically 10% from the measured ones, but small ones can be far off, and in four salts with nearly degenerate d orbitals Fe's Mössbauer splittings were mostly 1.6 to 3 times too large."}, "notes": ["The gradients are for atoms at rest. Vzz is the tensor's principal value of largest size. A site's number counts its element's sites in the structure's order.", "Spin–orbit coupling is left out, which can move the gradients at and beside Pb and U. In our tests it moved some heavy elements' by next to nothing, and Bi's in Bi₂Se₃ by over half.", "We haven't compared a gradient at Pb with measurement, so the known error doesn't cover it.", "The remaining notes are on the crystal's structure and ground state.", "The ground state's moments on uranium are the spins alone, without the orbital moments that spin–orbit coupling brings. The real moments on uranium, and their order, may be quite different, or they may vanish.", "Without spin–orbit coupling, the gap in r²SCAN+U of a compound of Pb, Bi or Po can be far wider than the real one, as it is in PbTe and Bi₂Te₃.", "With spin–orbit coupling a gap in r²SCAN+U is usually too narrow, so it needn't be nearer the real one than the gap without.", "r²SCAN+U can choose the wrong magnetic order, or give one to a crystal that really has none."], "caution": "The crystal's structure or ground state is in some doubt; see the notes after the results.", "values": {"sites": {"Pb": {"Vzz_1e21_V_per_m2": 5.89, "asymmetry": 0.27}, "U": {"Vzz_1e21_V_per_m2": null}, "F1": {"Vzz_1e21_V_per_m2": -3.38, "asymmetry": 0.6}, "F2": {"Vzz_1e21_V_per_m2": 5.62, "asymmetry": 0.08}}}, "structure": {"cell": {"a": 8.009, "b": 11.589, "c": 5.544}, "sites": [["Pb", "4g", 0, 0.25, 0.4807], ["U", "4a", 0.25, 0, 0], ["F", "8m", 0, 0.0778, 0.1682], ["F", "16o", 0.1843, 0.1327, 0.7303]], "relaxed_in": "r²SCAN+U (U = 1 eV on uranium)", "starting_structure": "a guess, made by putting other elements into another crystal's structure, and relaxing or resizing it with learned potentials"}, "ground_state": {"method": "r²SCAN+U", "program": "dft", "energy_above_hull_meV_per_atom": 0, "magnetic_order": "antiferromagnetic", "kind_of_order_is_decided_in_this_method": false}, "notes_on_the_results": {"notes": ["In 10²¹ V/m², Vzz comes out as −14.4 (asymmetry 0.53) at U. That isn't given as a value, since the f shell may be partly filled, and this calculation can't be relied on for which of its orbitals are filled.", "By Löwdin's projections, F1's p orbital along the axis of Vzz holds 1.90 electrons, and the two across it 1.84 each on average; F2's p orbital along the axis of Vzz holds 1.78 electrons, and the two across it 1.89 each on average. These counts move charge from anions to cations, so they compare only between sites with like neighbours, and to about 0.03 electron. In our tests an imbalance of under 0.2 electron followed the gradient poorly.", "The gradients are those of the magnetic state, whose order, uneven filling of the orbitals or slight distortion can give a site a gradient or an asymmetry that the structure's symmetry forbids. Where it makes a site's atoms differ, the largest is given. Vzz runs from −3.38 to −3.25 at F1.", "The remaining notes are on the crystal's structure and ground state.", "The magnetic order is undecided, since the lowest states are too close to rank with confidence.", "The gap depends on the order: in r²SCAN+U and on the same k-points, another state, with a net moment of 2.0 μB per formula unit, has a gap that is 0.10 eV narrower.", "The electrons with a U may settle in several states, and this is the lowest that a search found in this cell."]}, "run_times": {"this_property": ["r²SCAN+U single point with electric field gradients (16 atoms, 160 k-points, spin-polarised): 85 s on 16 vCPUs (Intel Xeon).", "r²SCAN+U single point (16 atoms, 160 k-points, spin-polarised): 93 s on 16 vCPUs (Intel Xeon).", "Together these used 47 vCPU-minutes."]}}